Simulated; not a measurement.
{"formula": "Ti2Rh3Pt3", "space_group": "Pmmm", "property": "orbital make-up of the electronic states", "method": {"name": "r²SCAN, with Löwdin's projections of the states", "program": "our DFT code", "known_error": "In our tests on 61 crystals, our DFT code and VASP agreed within 0.05 eV on a centre and 1 point on a share nine times in ten, but another choice of orbitals often changes a share by 10 to 60% of itself, and typically moves a centre by 0.1 eV, or by 0.3 for an early metal's d and 0.7 for a metal's p."}, "notes": ["Our DFT code projects the states on free atoms' orbitals, made orthogonal by Löwdin's method, and our own script averages over energy, so counts and shares are approximate.", "A shell's centre is the mean energy of the middle 80% of its filled states, over all its element's atoms, and its marks are the means around their 10% and 90% points. Its count includes its share of the bonds, so a formally empty shell has one too.", "Energies are from the Fermi level, and states are counted down to −12 eV, or −17 for Ti 3d. A shell may have gaps between its marks, so its centre is a mean and needn't be a level. Weight in a distant band can pull a mark far out, and the centre too.", "Densities of states are of both spins, and are converged to about 5%, except beside narrow peaks and in dips. Those at the Fermi level are averaged over about 0.1 eV, so beside a steep edge they take in its tail.", "The rest of the states lies in shells that aren't named, such as most elements' outer s, or in no orbital, as between the atoms. Most metals' empty p shells aren't projected on, so their neighbours' counts and shares take in part of that weight.", "These states are calculated without spin–orbit coupling, which would split Pt 5d."], "structure": {"cell": {"a": 3.866, "b": 3.896, "c": 7.664}, "sites": [["Ti", "2q", 0, 0, 0.2446], ["Rh", "1b", 0.5, 0, 0], ["Rh", "1d", 0.5, 0, 0.5], ["Rh", "1e", 0, 0.5, 0], ["Pt", "1g", 0, 0.5, 0.5], ["Pt", "2t", 0.5, 0.5, 0.2481]], "relaxed_in": "r²SCAN", "starting_structure": "a calculated one from the Alexandria database"}, "values": {"filled_shells": {"Ti 3d": {"electrons_per_atom": 2.8, "centre_eV": -2.76, "lower_mark_eV": -5.7, "upper_mark_eV": -0.6}, "Rh 4d": {"electrons_per_atom": 8.2, "centre_eV": -2.9, "lower_mark_eV": -5.5, "upper_mark_eV": -0.9}, "Pt 5d": {"electrons_per_atom": 8.8, "centre_eV": -4.05, "lower_mark_eV": -6.0, "upper_mark_eV": -1.5}}, "states_at_the_fermi_level_per_eV_per_atom": 0.58, "mean_states_per_eV_per_atom_in_ranges_from_the_fermi_level": {"−1.5 to 0 eV": 0.84, "−0.3 to 0 eV": 0.51, "0 to 0.3 eV": 0.66, "0 to 1.5 eV": 0.89}, "shares_at_the_fermi_level_percent": {"Rh 4d": 51, "Pt 5d": 32, "Ti 3d": 10, "the rest": 8}, "states_at_the_fermi_level_per_eV_per_atom_of_its_element": {"Ti 3d": 0.22, "Rh 4d": 0.79, "Pt 5d": 0.49}}, "ground_state": {"method": "r²SCAN", "program": "our DFT code", "energy_above_hull_meV_per_atom": 0, "magnetic_order": "none"}, "notes_on_the_results": {"notes": ["Within 1.5 eV of the Fermi level the density of states, per eV and atom and averaged over about 0.1 eV, is highest (2.20) at +1.30 eV. Within 1.5 eV of the Fermi level it is lowest (0.22) at +0.75 eV."]}, "run_times": {"this_property": ["Our DFT code, r²SCAN single point with density of states (8 atoms, 405 k-points, 2,601-point k-mesh for the density of states): 20 s on 16 vCPUs (AMD EPYC)."]}}